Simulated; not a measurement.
{"material": "amorphous Ca₂La₂O₅ on GaN", "family": "amorphous insulators on GaN and silicon carbide", "design": {"channel": "GaN", "host": "La", "guest": "Ca", "share": 0.5, "nitrogen": 0}, "what": "one cell of amorphous Ca₂La₂O₅", "formula": "Ca22La22O55", "method": "Quenched from the melt with the learned potential PET-MAD, which also gave the vibrations, and relaxed with its cell in r²SCAN (our DFT code). The gap with vibrations is from one snapshot, so its difference from the gap at rest is noisy. A gap is at Γ. It passes over one filled level for every 20 anions, and up to as many empty ones that are spread over fewer than ten atoms. The optical permittivity is from r²SCAN in VASP.", "check_against_measurements": {"summary": "Barriers for holes were compared with 18 photoemission values from three groups, mostly of simple oxides on GaN. A change of insulator within one group's values was 0.63 eV off, against 1.03 eV for predicting no change, but among the metal oxides alone it was hardly better than predicting no change. Barriers for electrons failed the same check (1.6 eV off, no better than no change), and oxynitrides, the interface's own dipole and the other properties are unchecked.", "properties": {"barrier for holes": {"bar": "missed, with an error in a change of 0.63 eV, where 0.5 was allowed and predicting no change gives 1.03", "least_change_taken_as_resolved": "0.65 eV"}}, "failed": {"barrier for electrons": "an error in a change of 1.63 eV, against a bar of 0.50 and 1.60 for predicting no change"}}, "known_limit": "Against 12 measured cases on GaN and SiC, ten of this method's conduction edges were within about 0.8 eV, as often high as low. MgO's was about 3 eV too low, and that of an oxide of Al and Ti 1.5 eV too high. So a change in the barrier for electrons between insulators was no better than predicting none.", "caveats": ["By our own rule, a cell is partly crystallised if its cations' strongest Bragg peak is over half a perfect crystal's. Glassy ones have 0.15 to 0.4 of it, and some lie between.", "The hybrid's gaps of these glasses can miss those of real films by about 2 eV either way. Silica's is 9.9 eV against a measured 8.9 (Afanas'ev and Stesmans, 2000), and MgO's barriers on GaN are 2.3 eV for holes and 0.1 for electrons, against a measured 1.2 and 2.8 (Supardan and colleagues, 2019)."], "quench_ps": 14.7, "partly_crystallised": false, "density_g_cm3": 4.481, "optical_permittivity_zz": 3.611, "gap_ev": {"r2scan": 3.143, "hse06": 4.102, "dielectric_dependent_pbe0": 5.055, "dielectric_dependent_pbe0_with_vibrations": 4.813}, "cations": {"Ca": {"anions_around": 5.136, "median_bond_angstrom": 2.322}, "La": {"anions_around": 6.0, "median_bond_angstrom": 2.447}}, "largest_force_left_ev_angstrom": 0.018, "structure_from_learned_potential": {"lattice_angstrom": [[12.134, 0.0, 0.0], [0.0, 12.134, 0.0], [0.0, 0.0, 12.134]], "sites_fractional": [["Ca", 0.7089, 0.0515, 0.3025], ["O", 0.7864, 0.1053, 0.4671], ["O", 0.6011, 0.3901, 0.5105], ["La", 0.9543, 0.8008, 0.0731], ["Ca", 0.1274, 0.6983, 0.8734], ["La", 0.1513, 0.0154, 0.9183], ["La", 0.6775, 0.9945, 0.9896], ["Ca", 0.7713, 0.074, 0.6475], ["O", 0.3156, 0.3223, 0.9508], ["O", 0.039, 0.1645, 0.9551], ["O", 0.0569, 0.8713, 0.8377], ["Ca", 0.2111, 0.8829, 0.1685], ["O", 0.2777, 0.5264, 0.6672], ["La", 0.3535, 0.4963, 0.8621], ["O", 0.5075, 0.7224, 0.1798], ["La", 0.971, 0.1204, 0.14], ["Ca", 0.3285, 0.3556, 0.6112], ["O", 0.6889, 0.5517, 0.1289], ["Ca", 0.5074, 0.854, 0.3033], ["La", 0.8259, 0.2432, 0.8849], ["O", 0.1766, 0.7322, 0.0717], ["O", 0.9652, 0.2572, 0.4896], ["La", 0.5549, 0.577, 0.4588], ["O", 0.3364, 0.9546, 0.287], ["La", 0.9773, 0.0769, 0.4337], ["Ca", 0.251, 0.1098, 0.6329], ["La", 0.4067, 0.9347, 0.8299], ["O", 0.2783, 0.9132, 0.6621], ["La", 0.4265, 0.0594, 0.1249], ["Ca", 0.6514, 0.4668, 0.9673], ["Ca", 0.8667, 0.5392, 0.1774], ["O", 0.3375, 0.5394, 0.0798], ["La", 0.0917, 0.4798, 0.6834], ["O", 0.0735, 0.1871, 0.2878], ["Ca", 0.3618, 0.3524, 0.1195], ["Ca", 0.0761, 0.6435, 0.4248], ["O", 0.2994, 0.1001, 0.8147], ["Ca", 0.1453, 0.3004, 0.8757], ["O", 0.3652, 0.2064, 0.2335], ["O", 0.7432, 0.547, 0.7969], ["Ca", 0.6752, 0.7317, 0.0981], ["O", 0.586, 0.9804, 0.1736], ["O", 0.7817, 0.2586, 0.6673], ["O", 0.3115, 0.9349, 0.0223], ["O", 0.3149, 0.7195, 0.8395], ["La", 0.3565, 0.7068, 0.6431], ["Ca", 0.4546, 0.2284, 0.8708], ["O", 0.0567, 0.5379, 0.2664], ["O", 0.1998, 0.7456, 0.5168], ["O", 0.4487, 0.4679, 0.3367], ["La", 0.8521, 0.6405, 0.6172], ["La", 0.479, 0.2876, 0.3755], ["La", 0.7151, 0.3124, 0.1581], ["O", 0.6449, 0.3046, 0.871], ["O", 0.96, 0.0308, 0.6419], ["La", 0.6309, 0.4032, 0.7059], ["Ca", 0.6162, 0.8182, 0.5576], ["O", 0.7861, 0.1457, 0.0776], ["O", 0.5385, 0.6018, 0.648], ["O", 0.6605, 0.8991, 0.3981], ["O", 0.4558, 0.7615, 0.4683], ["O", 0.9754, 0.6197, 0.0281], ["O", 0.5503, 0.8286, 0.9488], ["O", 0.9729, 0.361, 0.7979], ["O", 0.9976, 0.6389, 0.747], ["O", 0.5071, 0.0685, 0.9471], ["Ca", 0.8727, 0.8941, 0.8044], ["O", 0.1594, 0.0124, 0.4846], ["Ca", 0.3045, 0.8882, 0.465], ["Ca", 0.9116, 0.5162, 0.8882], ["O", 0.5098, 0.8358, 0.7072], ["Ca", 0.2437, 0.1287, 0.3518], ["O", 0.5403, 0.3622, 0.1036], ["Ca", 0.0154, 0.3771, 0.3609], ["O", 0.7226, 0.6702, 0.4697], ["O", 0.9947, 0.5145, 0.5225], ["O", 0.891, 0.9876, 0.2745], ["La", 0.1458, 0.5487, 0.0985], ["O", 0.1562, 0.5031, 0.8926], ["O", 0.7767, 0.051, 0.8333], ["La", 0.0876, 0.8707, 0.6229], ["O", 0.0701, 0.9651, 0.0913], ["O", 0.4484, 0.3633, 0.7444], ["O", 0.1689, 0.2829, 0.6816], ["O", 0.7995, 0.8331, 0.972], ["La", 0.3935, 0.7291, 0.0235], ["O", 0.9585, 0.7708, 0.5022], ["O", 0.6476, 0.226, 0.3176], ["Ca", 0.5088, 0.5367, 0.1746], ["O", 0.5161, 0.5909, 0.929], ["O", 0.7627, 0.7992, 0.6869], ["Ca", 0.9838, 0.2285, 0.6649], ["O", 0.8309, 0.3939, 0.0126], ["O", 0.3433, 0.2073, 0.4952], ["La", 0.6193, 0.7091, 0.8075], ["O", 0.8386, 0.7301, 0.2035], ["La", 0.7734, 0.2943, 0.4627], ["La", 0.8238, 0.8127, 0.3696], ["O", 0.8436, 0.3788, 0.2915]]}, "structure_after_r2scan": {"lattice_angstrom": [[12.154, -0.118, -0.105], [-0.118, 12.083, 0.058], [-0.105, 0.058, 12.16]], "sites_fractional": [["Ca", 0.7035, 0.0536, 0.3064], ["O", 0.7798, 0.1085, 0.4708], ["O", 0.5979, 0.392, 0.5114], ["La", 0.9504, 0.8011, 0.0555], ["Ca", 0.135, 0.7021, 0.875], ["La", 0.1406, 0.0178, 0.9255], ["La", 0.6722, 0.9951, 0.9894], ["Ca", 0.7648, 0.0786, 0.6492], ["O", 0.3115, 0.3248, 0.9574], ["O", 0.0334, 0.1705, 0.9628], ["O", 0.0402, 0.8649, 0.868], ["Ca", 0.2068, 0.8814, 0.1705], ["O", 0.2868, 0.5204, 0.6708], ["La", 0.3579, 0.5005, 0.8718], ["O", 0.5172, 0.716, 0.1838], ["La", 0.9675, 0.1214, 0.1483], ["Ca", 0.3356, 0.345, 0.6308], ["O", 0.6942, 0.5331, 0.1356], ["Ca", 0.5044, 0.8522, 0.3015], ["La", 0.837, 0.2431, 0.8907], ["O", 0.1836, 0.7302, 0.075], ["O", 0.9644, 0.2541, 0.4886], ["La", 0.5483, 0.5773, 0.4519], ["O", 0.3348, 0.9518, 0.2874], ["La", 0.9715, 0.0704, 0.4419], ["Ca", 0.2328, 0.1032, 0.6314], ["La", 0.4032, 0.9447, 0.8261], ["O", 0.2713, 0.9, 0.6612], ["La", 0.4225, 0.0634, 0.1252], ["Ca", 0.67, 0.4757, 0.9606], ["Ca", 0.8764, 0.531, 0.1718], ["O", 0.3391, 0.5411, 0.0753], ["La", 0.0986, 0.4861, 0.6789], ["O", 0.0744, 0.1853, 0.2935], ["Ca", 0.3572, 0.3537, 0.128], ["Ca", 0.0685, 0.6384, 0.4184], ["O", 0.272, 0.0892, 0.8118], ["Ca", 0.1466, 0.3001, 0.875], ["O", 0.3617, 0.2062, 0.2388], ["O", 0.754, 0.5543, 0.7925], ["Ca", 0.6763, 0.7172, 0.093], ["O", 0.5802, 0.9847, 0.1733], ["O", 0.7808, 0.2628, 0.663], ["O", 0.3068, 0.9376, 0.0237], ["O", 0.3228, 0.7153, 0.844], ["La", 0.3601, 0.7054, 0.6442], ["Ca", 0.4862, 0.2583, 0.9094], ["O", 0.0615, 0.5287, 0.2636], ["O", 0.1957, 0.7335, 0.5161], ["O", 0.4541, 0.4566, 0.3206], ["La", 0.8504, 0.6413, 0.6151], ["La", 0.4769, 0.2824, 0.3845], ["La", 0.71, 0.3143, 0.1538], ["O", 0.6629, 0.3134, 0.8732], ["O", 0.959, 0.0295, 0.6486], ["La", 0.6385, 0.4076, 0.7046], ["Ca", 0.6146, 0.814, 0.5562], ["O", 0.7842, 0.1498, 0.0773], ["O", 0.5437, 0.6127, 0.6446], ["O", 0.6576, 0.8961, 0.3963], ["O", 0.4505, 0.7586, 0.4652], ["O", 0.9813, 0.6207, 0.0221], ["O", 0.5418, 0.8416, 0.9452], ["O", 0.9765, 0.3641, 0.7951], ["O", 0.0187, 0.6629, 0.7243], ["O", 0.5054, 0.0785, 0.9465], ["Ca", 0.871, 0.9027, 0.798], ["O", 0.1543, 0.003, 0.4809], ["Ca", 0.2984, 0.8813, 0.4637], ["Ca", 0.9226, 0.5152, 0.8844], ["O", 0.5109, 0.8473, 0.7048], ["Ca", 0.2412, 0.1232, 0.3538], ["O", 0.5315, 0.3529, 0.0762], ["Ca", 0.0223, 0.3637, 0.355], ["O", 0.7196, 0.665, 0.4661], ["O", 0.9856, 0.5145, 0.5244], ["O", 0.8813, 0.9919, 0.2815], ["La", 0.1481, 0.5489, 0.096], ["O", 0.1545, 0.5081, 0.8882], ["O", 0.7756, 0.0548, 0.8354], ["La", 0.0842, 0.85, 0.6224], ["O", 0.0627, 0.964, 0.1025], ["O", 0.461, 0.3706, 0.7616], ["O", 0.1671, 0.2858, 0.6823], ["O", 0.784, 0.8254, 0.9593], ["La", 0.3969, 0.7382, 0.0283], ["O", 0.9554, 0.7718, 0.4895], ["O", 0.6427, 0.2303, 0.3154], ["Ca", 0.5126, 0.5307, 0.16], ["O", 0.5349, 0.6025, 0.9458], ["O", 0.7638, 0.8018, 0.6815], ["Ca", 0.9808, 0.2333, 0.6643], ["O", 0.8436, 0.4005, 0.0139], ["O", 0.3398, 0.203, 0.5039], ["La", 0.6237, 0.7237, 0.8098], ["O", 0.8402, 0.7251, 0.1931], ["La", 0.7753, 0.2979, 0.4591], ["La", 0.8165, 0.8071, 0.3588], ["O", 0.851, 0.3646, 0.2833]]}, "run_times": ["r²SCAN and HSE06 on the channel's crystal in our DFT code (4 atoms): 11 s on 16 vCPUs (Intel Xeon).", "melt, quench and vibrations of the glass with PET-MAD, 6 runs (99 atoms): 1,906 to 2,664 s each on 4 vCPUs (AMD EPYC).", "r²SCAN relaxation of the glass in our DFT code, 6 runs (99 atoms): 201 to 595 s each on 16 vCPUs (AMD EPYC).", "levels of the glass in our DFT code, once with HSE06 and twice with dielectric-dependent PBE0, 6 runs (99 atoms): 333 to 953 s each on 16 vCPUs (AMD EPYC, Intel Xeon).", "melt and quench of the insulator on the channel with PET-MAD, 10 runs (285 atoms): 724 to 1,442 s each on 16 vCPUs (AMD EPYC, Intel Xeon).", "r²SCAN relaxation of the stack in our DFT code, 10 runs (375 atoms): 746 to 1,560 s each on 16 vCPUs (AMD EPYC, Intel Xeon)."]}